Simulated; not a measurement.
{"formula": "SrMn3As3", "space_group": "P6_3/m", "property": "band gap", "method": {"name": "HSE06, without phonons or spin–orbit coupling", "program": "dft", "known_error": "In our tests HSE06 closed several narrow gaps, of up to 0.3 eV, and an optical one of 0.75 eV. A zero can also be false where the real crystal has a lower symmetry."}, "notes": ["The run keeps the crystal's symmetry, so it could miss a gap that needs orbitals or charges to order.", "The remaining notes are on the crystal's structure and ground state.", "r²SCAN can give a metal moments that are too large, or that the real one lacks, and can choose the wrong order.", "r²SCAN's large moments on Mn made several metals' volumes over 5% too large in our tests."], "structure": {"cell": {"a": 8.659, "c": 4.452}, "sites": [["Sr", "2c", "1/3", "2/3", 0.25], ["Mn", "6h", 0.0462, 0.2087, 0.25], ["As", "6h", 0.363, 0.2853, 0.25]], "relaxed_in": "r²SCAN", "starting_structure": "a guess, made by putting other elements into a known structure and scaling its cell"}, "values": {"band_gap_eV": 0.0}, "ground_state": {"method": "r²SCAN", "program": "dft", "energy_above_hull_meV_per_atom": 108, "band_gap_eV": 0.0, "magnetic_order": "antiferromagnetic"}, "notes_on_the_results": {"notes": ["The valence and conduction bands overlap, by at least 0.36 eV."]}, "run_times": {"this_property": ["HSE06 single point with band energies (28 atoms, 30 k-points, bands at 8 k-points, spin-polarised): 3.0 min on 32 vCPUs (AMD EPYC).", "HSE06 single point (28 atoms, 30 k-points, spin-polarised): 82 s on 32 vCPUs (AMD EPYC).", "Together these used 2.3 vCPU-hours."]}}